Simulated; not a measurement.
{"formula": "BaAg2SnSb2", "space_group": "P-3m1", "property": "plasma frequency and Fermi velocity", "method": {"name": "r²SCAN+rVV10", "program": "The DFT code and BoltzTraP2 26.3.1", "known_error": "In our tests on 28 metals, its plasma frequencies missed the measured ones by 13% in the median and were mostly too high, most of all in the magnets Fe and FeSn, at 1.7 and 2.6 times the measured."}, "notes": ["BoltzTraP2 interpolated the bands from 2555 irreducible k-points. The sums over the Fermi surface are at 300 K, without spin–orbit coupling. The plasma frequency is Drude's, unscreened. All electrons are taken to have one mean free path λ, which isn't calculated. Correlations that make electrons heavier are left out."], "caution": "Some of these results are doubtful; see the notes after them.", "structure": {"cell": {"a": 4.854, "c": 8.106}, "sites": [["Ba", "1a", 0, 0, 0], ["Ag", "2d", "1/3", "2/3", 0.3188], ["Sn", "1b", 0, 0, 0.5], ["Sb", "2d", "1/3", "2/3", 0.7364]], "relaxed_in": "r²SCAN+rVV10", "starting_structure": "a calculated one from the Open Quantum Materials Database"}, "values": {"plasma_frequency_eV": 1.14, "rms_fermi_velocity_1e5_m_per_s": 4.8, "resistivity_times_mean_free_path_1e-16_ohm_m2": 191, "lowest_plasma_frequency_eV": 1.0, "highest_plasma_frequency_eV": 1.2, "resistivity_times_mean_free_path_along_best_axis_1e-16_ohm_m2": 170, "resistivity_times_mean_free_path_along_worst_axis_1e-16_ohm_m2": 256}, "ground_state": {"method": "r²SCAN+rVV10", "program": "dft", "energy_above_hull_meV_per_atom": 95, "magnetic_order": "none"}, "notes_on_the_results": {"notes": ["The plasma frequency is 1.20 eV in the ab plane and 1.00 along c, with a root mean square of 1.14. On their own k-mesh, these sums have 0.060 states per eV and atom at the Fermi level.", "The resistivity times λ is 170 × 10⁻¹⁶ Ω m² in the ab plane and 256 along c, with a harmonic mean of 191.", "In this method it has few carriers, whose number rests on a slight overlap of the bands, so these figures are only rough.", "The remaining notes are on the crystal's structure and ground state.", "The crystal's relaxation began in space group P3m1 with 6 atoms in the primitive cell, and ended within 0.03 Å of the higher symmetry of space group P-3m1."]}, "run_times": {"this_property": ["r²SCAN+rVV10 single point with band energies (6 atoms, 320 k-points, bands at 54 k-points): 32 s on 4 vCPUs (Intel Xeon).", "r²SCAN+rVV10 single point with band energies, 9 runs (6 atoms, 320 k-points): from 14 s (bands at 320 k-points) to 38 s (bands at 1,277 k-points) on 16 vCPUs, summing to 3.4 min.", "BoltzTraP2, band interpolation and Boltzmann transport, 5 runs (6 atoms, 5 bands): from 2 s (54 irreducible k-points) to 43 s (2,555 irreducible k-points) on 4 vCPUs (AMD EPYC), summing to 58 s.", "Together these used 61 vCPU-minutes."]}}